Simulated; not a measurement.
{"formula": "KTlCoI4", "space_group": "P2_1/m", "property": "electric field gradients and quadrupole couplings", "method": {"name": "r²SCAN+U+rVV10 (U = 2.3 eV on Co)", "program": "dft", "known_error": "In our tests on 74 crystals, none a known magnet or with a U, 83 quadrupole couplings lay typically 10% from the measured ones, but small ones can be far off, and in four salts with nearly degenerate d orbitals Fe's Mössbauer splittings were mostly 1.6 to 3 times too large."}, "notes": ["The gradients are for atoms at rest. Vzz is the tensor's principal value of largest size. A coupling is the size of eQVzz/h, for the isotope's tabulated quadrupole moment Q (Stone, IAEA, INDC(NDS)-0833, 2021). A site's number counts its element's sites in the structure's order.", "Spin–orbit coupling is left out, which can move the gradients at and beside Tl and I. In our tests it moved some heavy elements' by next to nothing, and Bi's in Bi₂Se₃ by over half.", "We haven't compared a gradient at Tl with measurement, so the known error doesn't cover it.", "The gradients are those of the magnetic state, whose order, uneven filling of the orbitals or slight distortion can give a site a gradient or an asymmetry that the structure's symmetry forbids. Where it makes a site's atoms differ, the largest is given. An NQR line leaves out the hyperfine field of that order, which would split it.", "The remaining notes are on the crystal's structure and ground state.", "In our tests on five chlorides and bromides, the gap in r²SCAN with a U was up to 1.5 eV too narrow.", "With spin–orbit coupling a gap in r²SCAN+U+rVV10 is usually too narrow, so it needn't be nearer the real one than the gap without.", "r²SCAN+U+rVV10 can choose the wrong magnetic order, or give one to a crystal that really has none."], "caution": "The crystal's structure or ground state is in some doubt; see the notes after the results.", "values": {"sites": {"K": {"Vzz_1e21_V_per_m2": 0.75, "asymmetry": 0.73, "isotope": "39K", "quadrupole_coupling_size_MHz": 1.09, "highest_NQR_line_MHz": 0.591}, "Tl": {"Vzz_1e21_V_per_m2": -4.07, "asymmetry": 0.54}, "Co": {"Vzz_1e21_V_per_m2": 1.15, "asymmetry": 0.35, "isotope": "59Co", "quadrupole_coupling_size_MHz": 11.7, "highest_NQR_line_MHz": 2.47}, "I1": {"Vzz_1e21_V_per_m2": 29.9, "asymmetry": 0.12, "Vzz_axis": "towards a neighbouring Co", "isotope": "127I", "quadrupole_coupling_size_MHz": 497, "highest_NQR_line_MHz": 149}, "I2": {"Vzz_1e21_V_per_m2": 30.1, "asymmetry": 0.05, "Vzz_axis": "towards a neighbouring Co", "isotope": "127I", "quadrupole_coupling_size_MHz": 501, "highest_NQR_line_MHz": 150}, "I3": {"Vzz_1e21_V_per_m2": 17.2, "asymmetry": 0.1, "Vzz_axis": "towards a neighbouring Co", "isotope": "127I", "quadrupole_coupling_size_MHz": 286, "highest_NQR_line_MHz": 85.6}}}, "structure": {"cell": {"a": 7.788, "b": 7.909, "c": 9.347, "beta": 107.82}, "sites": [["K", "2e", 0.2319, 0.25, 0.0572], ["Tl", "2e", 0.2541, 0.25, 0.5654], ["Co", "2e", 0.7803, 0.25, 0.2008], ["I", "2e", 0.5896, 0.25, 0.386], ["I", "2e", 0.5981, 0.25, 0.9154], ["I", "4f", -0.0041, 0.4956, 0.7396]], "relaxed_in": "r²SCAN+U+rVV10 (U = 2.3 eV on Co)", "starting_structure": "a calculated one from the Alexandria database"}, "ground_state": {"method": "r²SCAN+U+rVV10", "program": "dft", "energy_above_hull_meV_per_atom": 4, "magnetic_order": "antiferromagnetic"}, "notes_on_the_results": {"notes": ["By Löwdin's projections, I1's p orbital along the axis of Vzz holds 1.69 electrons, and the two across it 1.90 each on average; I2's p orbital along the axis of Vzz holds 1.70 electrons, and the two across it 1.92 each on average; I3's p orbital along the axis of Vzz holds 1.75 electrons, and the two across it 1.85 each on average. These counts move charge from anions to cations, so they compare only between sites with like neighbours, and to about 0.03 electron. In our tests such counts followed large changes of a gradient, but not always those of about 10%.", "The remaining notes are on the crystal's structure and ground state.", "The electrons with a U may settle in several states, and this is the lowest that a search found in this cell.", "The ground state's band edges weren't searched for again with spin–orbit coupling, so its gap with that may be too wide."]}, "run_times": {"this_property": ["r²SCAN+U+rVV10 single point with electric field gradients (28 atoms, 36 k-points, spin-polarised): 78 s on 16 vCPUs (AMD EPYC).", "r²SCAN+U+rVV10 single point (28 atoms, 36 k-points, spin-polarised): 4.1 min on 16 vCPUs (Intel Xeon).", "Together these used 86 vCPU-minutes."]}}